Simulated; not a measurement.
{"formula": "Sc2Mg2CuAuZn2", "space_group": "P-4m2", "property": "relaxed structure and formation energy", "method": {"name": "r²SCAN", "program": "dft", "known_error": "On alloys and other crystals with few anions or none in our tests, it missed measured formation enthalpies by 0.05 eV per atom and volumes by 1.5% on average. Its competing phases and elements may have used any of our builds. Put on one zero, their energies agreed within 0.13 meV per atom in nine of ten, but about one magnetic run in fifty ended in another state."}, "notes": ["A learned potential took the relaxation's first steps, and DFT finished it. No distortion of lower symmetry was looked for, except any that an order of spins or orbitals brings, so the crystal may be unstable against one.", "The values with spin–orbit coupling rest on a further run, with no atom moved. All the others leave it out.", "The hull is built from a list of measured and predicted phases of these elements, in the same method. Most of those were relaxed by a learned potential and then loosely by DFT, which in a few left the potential's cell as it was.", "In our tests the cohesive energies of 22 transition metals missed by 0.4 eV per atom on average, and a compound carries its elements' errors in proportion.", "The states at the Fermi level are averaged over about 0.1 eV.", "A label such as Zn1 counts that element's sites, in the structure's order.", "The formation energy is relative to hcp Sc (ferromagnetic in r²SCAN, unlike the real metal; the moments lower that metal by about 40 meV per Sc atom), hcp Mg, fcc Cu, fcc Au and hcp Zn.", "Our list of phases has no other structure of this formula, so none was compared."], "structure": {"cell": {"a": 4.598, "c": 6.543}, "sites": [["Sc", "2g", 0, 0.5, 0.2436], ["Mg", "2g", 0, 0.5, 0.7554], ["Cu", "1a", 0, 0, 0], ["Au", "1c", 0.5, 0.5, 0.5], ["Zn", "1b", 0.5, 0.5, 0], ["Zn", "1d", 0, 0, 0.5]], "relaxed_in": "r²SCAN", "before_relaxation": {"source": "a calculated one from the Open Quantum Materials Database", "space_group": "P-4m2", "cell": {"a": 4.634, "c": 6.544}, "sites": [["Sc", "2g", 0, 0.5, 0.2436], ["Mg", "2g", 0, 0.5, 0.7553], ["Cu", "1a", 0, 0, 0], ["Au", "1c", 0.5, 0.5, 0.5], ["Zn", "1b", 0.5, 0.5, 0], ["Zn", "1d", 0, 0, 0.5]]}}, "values": {"formation_energy_eV_per_atom": -0.416, "energy_above_hull_meV_per_atom": 24, "cohesive_energy_eV_per_atom": 3.13, "band_gap_eV": 0.0, "states_at_fermi_level_per_eV_per_atom": 0.49, "unenhanced_sommerfeld_coefficient_mJ_per_K2_per_mol_of_atoms": 1.15, "density_g_per_cm3": 6.36, "volume_Å3_per_atom": 17.29, "magnetic_order": "none", "formation_energy_with_spin_orbit_eV_per_atom": -0.425, "band_gap_with_spin_orbit_eV": 0.0, "states_at_fermi_level_with_spin_orbit_per_eV_per_atom": 0.48, "dimensions_of_bonding": 3, "is_polar": false, "nearest_neighbours_Å": {"Mg–Cu": 2.8, "Mg–Zn": 2.8, "Sc–Cu": 2.8, "Sc–Zn": 2.8, "Mg–Au": 2.84}, "neighbours": {"Sc": "2 Cu at 2.80 Å, 4 Zn (2 at 2.80 and 2 at 2.85 Å), 2 Au at 2.85 Å and 6 Mg (1 at 3.19, 4 at 3.25 and 1 at 3.35 Å)", "Mg": "2 Cu at 2.80 Å, 4 Zn (2 at 2.80 and 2 at 2.84 Å), 2 Au at 2.84 Å and 6 Sc (1 at 3.19, 4 at 3.25 and 1 at 3.35 Å)", "Cu": "4 Sc at 2.80 Å, 4 Mg at 2.80 Å and 6 Zn (4 at 3.25 and 2 at 3.27 Å)", "Au": "4 Mg at 2.84 Å, 4 Sc at 2.85 Å and 6 Zn (4 at 3.25 and 2 at 3.27 Å)", "Zn1": "4 Sc at 2.80 Å, 4 Mg at 2.80 Å, 4 Cu at 3.25 Å and 2 Au at 3.27 Å", "Zn2": "4 Mg at 2.84 Å, 4 Sc at 2.85 Å, 4 Au at 3.25 Å and 2 Cu at 3.27 Å"}, "lowest_mixture_of_other_formulas": [{"formula": "ScZn2", "space_group": "P6/mmm", "share_of_atoms": 0.281, "formation_energy_eV_per_atom": -0.407, "structure_is_by_analogy": true}, {"formula": "ScMgAu", "space_group": "Pnma", "share_of_atoms": 0.281, "formation_energy_eV_per_atom": -0.667, "structure_is_from": "OQMD"}, {"formula": "ScMgCu4", "space_group": "F-43m", "share_of_atoms": 0.188, "formation_energy_eV_per_atom": -0.226, "structure_is_by_analogy": true}, {"formula": "Mg3Au", "space_group": "P6_3cm", "share_of_atoms": 0.125, "formation_energy_eV_per_atom": -0.434, "structure_is_from": "the Materials Project"}, {"formula": "ScMgZn2", "space_group": "Fm-3m", "share_of_atoms": 0.125, "formation_energy_eV_per_atom": -0.33, "structure_is_from": "the Materials Project"}], "energy_above_that_mixture_meV_per_atom": 24}, "notes_on_the_results": {"notes": ["No lower state came from starting with parallel or opposed spins."]}, "run_times": {"relaxation_and_ground_state": ["The learned potential PET-MAD, first guess at the structure, which DFT may not use (8 atoms): 12 s on 4 vCPUs (AMD EPYC).", "r²SCAN single point, 9 runs: from 12 s (8 atoms, 64 k-points, spin-polarised) to 35 s (16 atoms, 128 k-points, spin-polarised, light settings) on 4 vCPUs (AMD EPYC), summing to 3.3 min.", "r²SCAN single point, 2 runs (16 atoms, 128 k-points, spin-polarised, light settings): 15 s each on 16 vCPUs (AMD EPYC).", "r²SCAN relaxation (8 atoms, 256 k-points, 5 steps): 20 s on 4 vCPUs (AMD EPYC).", "r²SCAN single point with band energies (8 atoms, 288 k-points, bands at 157 k-points): 28 s on 4 vCPUs (AMD EPYC).", "r²SCAN single point with density of states (8 atoms, 245 k-points, 1,960-point k-mesh for the density of states): 29 s on 4 vCPUs (AMD EPYC).", "r²SCAN+SOC single point with density of states (8 atoms, 245 k-points, 1,960-point k-mesh for the density of states): 32 s on 16 vCPUs (AMD EPYC).", "Together these used 36 vCPU-minutes."]}}